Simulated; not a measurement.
{"series": "C on O's site in β-Ga2O3, at each charge, as a scatterer of heat", "what_changes": "the charge", "about": "These values are gathered from the members' own records, and the series may have further members that aren't given here. A pair of members is compared in the methods that have both. The methods disagree on it if two put it in opposite orders, each by more than any stated margin, and it's otherwise too close to tell if one is within that margin. Signs are counted likewise. A percentage is null where the mean size is within the margin. Agreement between methods doesn't show that they're right.", "quantities": [{"quantity": "the thermal resistivity that 1e20 defects per cm³ add at 300 K, in m K/kW", "methods_and_checks": ["Each value is from VASP's force constants in that method, our T-matrix for one defect, and phono3py's Boltzmann equation, with our own sum over the three lowest branches. HSE06 and PBEsol take part of their force constants from r²SCAN, so the three aren't independent. Scattering by free carriers is left out, and for dopants that give them the measured added resistivity is typically four times r²SCAN's. For other impurities r²SCAN's is typically off by a factor of 1.6, either way. Both missed our pass mark of 1.5. Defects nearly always lower the conductivity, so the tally of signs says little here."], "members": [{"member": "a charge of +4", "note": "It's rough in every method, for a reason that its own record gives. It's at 4i (0.4963, 0, 0.7561). In r²SCAN the guest has moved 2.9 Å off the site of the O that it replaces, so it isn't a plain substitution, and is more like an interstitial beside a vacancy.", "r²SCAN": 29.9, "HSE06": 30.2, "PBEsol": 32.8}, {"member": "a charge of 0", "note": "It's at 4i (0.4963, 0, 0.7561). In r²SCAN the guest has moved 0.6 Å off the site of the O that it replaces, so it isn't a plain substitution.", "r²SCAN": 6.48, "HSE06": 6.53, "PBEsol": 7.25}, {"member": "a charge of −1", "note": "It's at 4i (0.4963, 0, 0.7561).", "r²SCAN": 3.05, "HSE06": 3.43, "PBEsol": 3.39}], "agreement": {"all methods": {"on_each_member's_sign": {"agree": 3, "disagree": 0}, "on_each_pair's_order": {"agree": 3, "disagree": 0}}, "HSE06 against r²SCAN": {"on_each_member's_sign": {"agree": 3, "disagree": 0}, "on_each_pair's_order": {"agree": 3, "disagree": 0}, "mean_difference": 0.243, "mean_absolute_difference_as_percent_of_the_mean_size": 1.9, "mean_absolute_difference_in_changes_between_members_as_percent_of_their_mean_size": 1.2}, "PBEsol against r²SCAN": {"on_each_member's_sign": {"agree": 3, "disagree": 0}, "on_each_pair's_order": {"agree": 3, "disagree": 0}, "mean_difference": 1.34, "mean_absolute_difference_as_percent_of_the_mean_size": 10.2, "mean_absolute_difference_in_changes_between_members_as_percent_of_their_mean_size": 9.5}}}, {"quantity": "the fall in the conductivity, as a mean over directions, at 300 K with 1e20 defects per cm³, in per cent", "methods_and_checks": ["Each value is from VASP's force constants in that method, our T-matrix for one defect, and phono3py's Boltzmann equation, with our own sum over the three lowest branches. HSE06 and PBEsol take part of their force constants from r²SCAN, so the three aren't independent. Scattering by free carriers is left out, and for dopants that give them the measured added resistivity is typically four times r²SCAN's. For other impurities r²SCAN's is typically off by a factor of 1.6, either way. Both missed our pass mark of 1.5. Defects nearly always lower the conductivity, so the tally of signs says little here."], "members": [{"member": "a charge of +4", "note": "It's rough in every method, for a reason that its own record gives. It's at 4i (0.4963, 0, 0.7561). In r²SCAN the guest has moved 2.9 Å off the site of the O that it replaces, so it isn't a plain substitution, and is more like an interstitial beside a vacancy.", "r²SCAN": 36.2, "HSE06": 33.1, "PBEsol": 36.1}, {"member": "a charge of 0", "note": "It's at 4i (0.4963, 0, 0.7561). In r²SCAN the guest has moved 0.6 Å off the site of the O that it replaces, so it isn't a plain substitution.", "r²SCAN": 11.0, "HSE06": 9.7, "PBEsol": 11.1}, {"member": "a charge of −1", "note": "It's at 4i (0.4963, 0, 0.7561).", "r²SCAN": 5.5, "HSE06": 5.3, "PBEsol": 5.5}], "agreement": {"margin": 1.0, "all methods": {"on_each_member's_sign": {"agree": 3, "disagree": 0}, "on_each_pair's_order": {"agree": 3, "disagree": 0}}, "HSE06 against r²SCAN": {"on_each_member's_sign": {"agree": 3, "disagree": 0}, "on_each_pair's_order": {"agree": 3, "disagree": 0}, "mean_difference": -1.53, "mean_absolute_difference_as_percent_of_the_mean_size": 8.7, "mean_absolute_difference_in_changes_between_members_as_percent_of_their_mean_size": 9.4}, "PBEsol against r²SCAN": {"on_each_member's_sign": {"agree": 3, "disagree": 0}, "on_each_pair's_order": {"agree": 3, "disagree": 0}, "mean_difference": 0.0, "mean_absolute_difference_as_percent_of_the_mean_size": 0.4, "mean_absolute_difference_in_changes_between_members_as_percent_of_their_mean_size": 0.7}}}, {"quantity": "the guest's mean stiffness against being moved alone, as a change in per cent from that of the atom that it replaces", "methods_and_checks": ["Each value is from VASP's force constants in that method, our T-matrix for one defect, and phono3py's Boltzmann equation, with our own sum over the three lowest branches. HSE06 and PBEsol take part of their force constants from r²SCAN, so the three aren't independent. Scattering by free carriers is left out, and for dopants that give them the measured added resistivity is typically four times r²SCAN's. For other impurities r²SCAN's is typically off by a factor of 1.6, either way. Both missed our pass mark of 1.5."], "members": [{"member": "a charge of +4", "note": "It's rough in every method, for a reason that its own record gives. It's at 4i (0.4963, 0, 0.7561). In r²SCAN the guest has moved 2.9 Å off the site of the O that it replaces, so it isn't a plain substitution, and is more like an interstitial beside a vacancy.", "r²SCAN": 199.0, "HSE06": 223.0, "PBEsol": 212.0}, {"member": "a charge of 0", "note": "It's at 4i (0.4963, 0, 0.7561). In r²SCAN the guest has moved 0.6 Å off the site of the O that it replaces, so it isn't a plain substitution.", "r²SCAN": 24.0, "HSE06": 32.0, "PBEsol": 34.0}, {"member": "a charge of −1", "note": "It's at 4i (0.4963, 0, 0.7561).", "r²SCAN": 24.0, "HSE06": 26.0, "PBEsol": 27.0}], "agreement": {"margin": 2.0, "all methods": {"on_each_member's_sign": {"agree": 3, "disagree": 0}, "on_each_pair's_order": {"agree": 2, "disagree": 0, "too_close_to_tell": 1}}, "HSE06 against r²SCAN": {"on_each_member's_sign": {"agree": 3, "disagree": 0}, "on_each_pair's_order": {"agree": 2, "disagree": 0, "too_close_to_tell": 1}, "mean_difference": 11.3, "mean_absolute_difference_as_percent_of_the_mean_size": 13.8, "mean_absolute_difference_in_changes_between_members_as_percent_of_their_mean_size": 12.6}, "PBEsol against r²SCAN": {"on_each_member's_sign": {"agree": 3, "disagree": 0}, "on_each_pair's_order": {"agree": 2, "disagree": 0, "too_close_to_tell": 1}, "mean_difference": 8.67, "mean_absolute_difference_as_percent_of_the_mean_size": 10.5, "mean_absolute_difference_in_changes_between_members_as_percent_of_their_mean_size": 5.7}}}]}